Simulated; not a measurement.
{"formula": "Ag2SO4", "space_group": "Fddd", "property": "refractive index and optical absorption", "method": {"name": "r²SCAN by independent particles, moved to HSE06's gap, without excitons, local fields, phonons or spin–orbit coupling", "program": "dft", "known_error": "In our tests on 54 crystals with direct gaps over 1.2 eV, it missed the refractive index measured below the gap by 3% on average, while Abbe numbers were about a quarter too high, and absorption near the edge was often only half the measured."}, "notes": ["The onsets share the error of HSE06's gap. In our tests on 80 compounds of Cu or Ag, HSE06 missed the measured gap by 0.35 eV on average, and was usually too narrow.", "The remaining notes are on the crystal's structure and ground state.", "r²SCAN puts Cu's and Ag's filled d levels too high, so such a compound's gap is typically 0.8 to 1.5 eV too narrow, and can close."], "values": {"refractive_index_at_long_wavelengths": 1.8, "electronic_permittivity": 3.23, "refractive_index_at_589_nm": 1.82, "refractive_index_at_589_nm_by_polarisation": {"along a": 1.84, "along b": 1.82, "along c": 1.81}, "birefringence_at_long_wavelengths": 0.031, "birefringence_at_589_nm": 0.035, "abbe_number": 43, "onset_of_direct_absorption_at_1_per_μm_eV": 4.1, "onset_above_band_gap_eV": 1.09, "onset_of_direct_absorption_at_10_per_μm_eV": 6.11, "direct_absorption_at_589_nm_per_μm": 0, "efficiency_of_an_ideal_solar_cell_0.5_μm_thick_by_direct_absorption_percent": 0.3}, "measured": ["The measured optical gap is 3.86 eV, at room temperature, by diffuse reflectance, on a polycrystalline sample, taken here to be of the form with space group Fddd (Yang et al., arXiv:2104.07920, 2021).", "A measured optical gap includes the effect of vibrations, which usually narrow it, by as much as 1 eV in the widest gaps. The exciton's binding lowers it too, and only some calculations include that. It can lie above a calculated one where the gap is indirect or forbidden, or where it is read from a Tauc plot, which depends on the kind of transition that is assumed.", "Measured: refractive index 1.758."], "structure": {"origin_choice": 2, "cell": {"a": 5.573, "b": 10.964, "c": 12.539}, "sites": [["Ag", "16f", 0.125, 0.4262, 0.125], ["S", "8a", 0.125, 0.125, 0.125], ["O", "32h", 0.0267, 0.2955, 0.4436]], "relaxed_in": "r²SCAN", "starting_structure": "a calculated one from the Materials Project"}, "ground_state": {"method": "r²SCAN", "program": "dft", "energy_above_hull_meV_per_atom": 0, "magnetic_order": "none"}, "notes_on_the_results": {"notes": ["Every transition is moved up by 1.34 eV, which makes the least direct gap 3.29 eV, as in HSE06. The band gap in HSE06 is 3.01 eV, and without phonons nothing is absorbed between the two.", "The transition across r²SCAN's least direct gap, at Γ, is forbidden or nearly so: its Kane energy 2|p|²/m is under 0.01 eV. No transition at that point up to 3.0 eV higher has a mean Kane energy of 1 eV.", "Direct absorption that is under 1 per μm, but can still matter in a thick piece, begins at the least direct gap of 3.29 eV.", "The polarisations' onsets lie close together: their spread, from where one reaches 1 per μm to where all do, is 0.06 eV.", "Sunlight (AM1.5G) offers 1.8 mA/cm² above the band gap of 3.01 eV, of which a film 500 nm thick on a mirror, with no reflection at its front, absorbs 0.1 by direct transitions. With only the radiative loss of a perfect absorber with that gap, a film's efficiency would be 0.3%.", "The remaining notes are on the crystal's structure and ground state.", "The crystal's relaxation began in space group P1 with 14 atoms in the primitive cell, and ended within 0.03 Å of the higher symmetry of space group Fddd."]}, "run_times": {"this_property": ["HSE06 single point with band energies (14 atoms, 48 k-points, bands at 7 k-points): 37 s on 16 vCPUs (AMD EPYC).", "r²SCAN single point with independent-particle optics (14 atoms, 100 k-points, 110 bands, k·p interpolation between the k-points): 1.8 min on 4 vCPUs (AMD EPYC).", "r²SCAN single point with independent-particle optics (14 atoms, 100 k-points, 1 k-point for the optics, 21 empty bands): 44 s on 4 vCPUs (AMD EPYC).", "Together these used 20 vCPU-minutes."]}}